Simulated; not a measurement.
{"formula": "RbK2Ni2F7", "space_group": "I4/mmm", "property": "magnetic ground state among collinear orders", "method": {"name": "r²SCAN+U (U = 2.4 eV on Ni)", "program": "dft", "known_error": "On oxides and halides with a U in our tests, it told rightly whether a magnet has a net moment or is an antiferromagnet in 158 of 184, missed measured ordered moments by 0.3 μB on average, and gave an order to 10 of 11 that really have none. Its competing phases and elements may have used any of our builds. Put on one zero, their energies agreed within 0.13 meV per atom in nine of ten, but about one magnetic run in fifty ended in another state."}, "notes": ["The moments are spins alone, and a site's is that within a sphere whose radius is about 0.4 of its atom's shortest bond.", "A label such as F2 counts that element's sites, in the structure's order.", "In our tests on five chlorides and bromides, the gap in r²SCAN with a U was up to 1.5 eV too narrow. We have tested no fluoride, whose gap may be several eV too narrow."], "caution": "Some of these results are doubtful; see the notes after them.", "structure": {"cell": {"a": 4.046, "c": 21.167}, "sites": [["Rb", "2a", 0, 0, 0], ["K", "4e", 0, 0, 0.1852], ["Ni", "4e", 0, 0, 0.4027], ["F", "2b", 0, 0, 0.5], ["F", "4e", 0, 0, 0.3088], ["F", "8g", 0, 0.5, 0.0976]], "relaxed_in": "r²SCAN+U (U = 2.4 eV on Ni)", "starting_structure": "a calculated one from the Alexandria database"}, "values": {"magnetic_order": "antiferromagnetic", "kind_of_order_is_decided_in_this_method": true, "net_moment_μB_per_formula_unit": 0.0, "site_moments_μB": {"Ni": [1.73, -1.73], "F2": [0.04, -0.04]}, "list_of_orders": [{"order": "the ground state's order (spins opposed in all of the Ni–Ni pairs at 4.05 Å, all at 4.12 Å, all at 7.05 Å and half at 7.07 Å)", "energy_meV_per_magnetic_atom": -55}, {"order": "spins opposed in all of the Ni–Ni pairs at 4.05 Å, none at 4.12 Å, none at 7.05 Å and half at 7.07 Å", "energy_meV_per_magnetic_atom": -47}, {"order": "spins opposed in half of the Ni–Ni pairs at 4.05 Å, all at 4.12 Å, none at 7.05 Å and half at 7.07 Å", "energy_meV_per_magnetic_atom": -33}, {"order": "spins opposed in half of the Ni–Ni pairs at 4.05 Å, none at 4.12 Å, all at 7.05 Å and half at 7.07 Å", "energy_meV_per_magnetic_atom": -24}, {"order": "parallel spins", "energy_meV_per_magnetic_atom": 0}]}, "ground_state": {"method": "r²SCAN+U", "program": "dft", "energy_above_hull_meV_per_atom": 4}, "notes_on_the_results": {"notes": ["By their coarse meshes of k-points, the list's energies can be several meV off.", "Spins are opposed in all of the Ni–Ni pairs at 4.05 Å and in all at 4.12 Å. The pairs that F bridges at over 140° are Ni–F–Ni at 4.05 Å (180°) and 4.12 Å (180°), all opposed.", "This is the lowest state found from nine collinear starts. The list's distances and energies, per Ni, are from rougher runs with fewer k-points, on the structure relaxed from parallel spins. With the full k-points, and relaxed only where that promised a gain, this state lies 55 meV per Ni below parallel spins. Relaxing this order promised next to no gain, so its structure is the one to which the parallel start relaxed. The list leaves out further states, from −9.6 up."]}}